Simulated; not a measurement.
{"formula": "CaTiF5", "space_group": "C2/c", "property": "surface energy and band edges", "of": {"face": "(1 1 0)", "terminations": ["F, with F at 0.22 Å and F at 0.79 Å beneath it as cut", "F, with F at 0.12 Å and Ca at 0.87 Å beneath it as cut"]}, "method": {"name": "r²SCAN+U (U = 1.4 eV on Ti) on a slab, with HSE06 for the band edges that are marked so", "program": "dft", "known_error": "Magnets with a gap are untested, and on ten faces of other crystals ionisation energies were on average 0.8 eV too low in r²SCAN and 0.4 eV off in HSE06, and up to 1.7 and 1.1 too low. No slab in those tests had a U."}, "notes": ["The slab was started in the crystal's magnetic order, and no other was tried at the face.", "The band edges are the crystal's own, and leave out the face's states in the gap, which either side may hold.", "The moments are sizes, for each element's outermost atoms, however deep those lie. Each is within a sphere whose radius is about 0.4 of its atom's shortest bond, so a change in that bond at the face changes the value by that alone.", "The cut breaks 7.4 Ca–F (2.23 to 2.39 Å) and 4.9 Ti–F (2.01 Å) bonds per nm², for the two new faces together.", "The slab's two sides differ, so its energy and stress are their means, and any pair of numbers is in the order of the terminations.", "The slab is bare and stoichiometric. A learned potential (PET-OMat) chose its cut and starting positions, from which r²SCAN+U relaxed it, with its middle held. A reconstruction may have been missed.", "The remaining notes are on the crystal's structure and ground state.", "In our tests on five chlorides and bromides, the gap in r²SCAN with a U was up to 1.5 eV too narrow. We have tested no fluoride, whose gap may be several eV too narrow.", "r²SCAN+U can choose the wrong magnetic order, or give one to a crystal that really has none.", "A U can give moments to a compound with one d electron that really has none, as it does the metal SrVO₃, and VO₂, whose ions really pair."], "caution": "Some of these results are doubtful; see the notes after them.", "structure": {"cell": {"a": 9.088, "b": 6.613, "c": 7.679, "beta": 114.88}, "sites": [["Ca", "4e", 0, 0.4579, 0.25], ["Ti", "4a", 0, 0, 0], ["F", "4e", 0, 0.0966, 0.25], ["F", "8f", 0.0115, 0.3013, 0.9688], ["F", "8f", 0.2295, 0.021, 0.6191]], "relaxed_in": "r²SCAN+U (U = 1.4 eV on Ti)", "starting_structure": "a measured one from the Crystallography Open Database", "slab": {"atoms": 42, "thickness_A": 15.5, "surface_cell": {"a": 5.62, "b": 7.68, "gamma": 70.1}}}, "values": {"mean_surface_energy_J_per_m2": 0.74, "ionisation_energy_eV": [7.02, 5.07], "electron_affinity_eV": [4.95, 2.99], "ionisation_energy_hse06_eV": [7.79, 5.74], "electron_affinity_hse06_eV": [4.45, 2.41], "filled_surface_states_above_valence_top_eV": 0.61, "mean_tensile_surface_stress_averaged_over_directions_N_per_m": 0.2, "outer_atoms_move_out_from_slab_middle_A": [{"F": 0.29}, {"F": -0.01}], "moment_within_spheres_of_topmost_atoms_μB": [{"Ti": 0.65}, {"Ti": 0.69}], "their_moment_within_spheres_in_the_crystal_μB": [{"Ti": 0.7}, {"Ti": 0.7}]}, "ground_state": {"method": "r²SCAN+U", "program": "dft", "energy_above_hull_meV_per_atom": 0, "magnetic_order": "ferromagnetic", "kind_of_order_is_decided_in_this_method": false}, "notes_on_the_results": {"notes": ["Relaxing moves F atoms by up to 1.1 Å, so the values are of a face that has rearranged, and may no longer end as it was cut.", "In HSE06 the crystal and the slab may have their open shells in different states, so its band edges are less sure.", "In the slab's middle, the orbitals that have a U started from the crystal's own filling. Near its faces they went on from a thinner slab's, which had started from that too. The free atoms were slightly shaken. Some or all of the outer Ti ions ended in another filling than the crystal's. The outer ions' other fillings weren't searched, and one may lie lower.", "The remaining notes are on the crystal's structure and ground state.", "The magnetic order is undecided, since the lowest states are too close to rank with confidence."]}, "run_times": {"this_property": ["The learned potential PET-OMat, first guess at the structure, which DFT may not use (14 atoms): 8 s on 4 vCPUs (AMD EPYC).", "The learned potential PET-OMat, screening and relaxations of candidate slabs, 4 runs: from 1.9 min (at most 96 atoms, 1 face) to 8.6 min (at most 96 atoms, 15 faces) on 16 vCPUs (AMD EPYC), summing to 17 min.", "r²SCAN+U relaxation in a fixed cell, 9 runs (spin-polarised): from 13 s (14 atoms, 60 k-points, 5 steps) to 7.8 min (56 atoms, 6 k-points, cell with vacuum, 21 steps) on 16 vCPUs, summing to 30 min.", "r²SCAN+U single point, 3 runs (14 atoms, spin-polarised): from 19 s (4×4×4 k-mesh) to 26 s (64 k-points) on 4 vCPUs (Intel Xeon), summing to 67 s.", "r²SCAN+U single point, 14 runs (spin-polarised): from 26 s (28 atoms, 6 k-points, cell with vacuum) to 18 min (42 atoms, 100 k-points, cell with vacuum) on 16 vCPUs, summing to 35 min.", "r²SCAN+U single point with band energies, 3 runs (spin-polarised, cell with vacuum): from 2.7 min (84 atoms, 8 k-points, bands at 22 k-points) to 6.9 min (84 atoms, 12 k-points, bands at 17 k-points) on 16 vCPUs, summing to 14 min.", "r²SCAN+U single point with band energies (14 atoms, 45 k-points, bands at 1 k-point, spin-polarised): 15 s on 4 vCPUs (Intel Xeon).", "HSE06 single point with band energies (14 atoms, 45 k-points, bands at 1 k-point, spin-polarised): 35 s on 16 vCPUs (Intel Xeon).", "HSE06 single point, 3 runs (spin-polarised, cell with vacuum): from 9.2 min (28 atoms, 6 k-points) to 71 min (56 atoms, 6 k-points) on 16 vCPUs (AMD EPYC), summing to 2.0 h.", "Together these used 58 vCPU-hours.", "These runs were for 4 cuts of its faces together."]}}